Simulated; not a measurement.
{"material": "amorphous SiO₂/largely crystalline HfO₂ with an oxide layer of Zr", "family": "dipole layers between amorphous silica and largely crystalline hafnia", "design": {"dopant": "Zr", "codopant": null, "share": 50}, "added_cations_1e14_per_cm2": {"Zr": 7.26}, "method": "Learned potentials made this structure. NEP89 quenched the two films, and PET-MAD relaxed them, and then, with every mass set to 25 u, melted the middle of the stack at 5000 K, held it at 3200 K for 4.5 ps, cooled it to 1400 K in 9 ps and then to 100 K, and relaxed it. r²SCAN at 500 eV (PAW, Γ point, dipole correction) then relaxed it for up to 12 steps, towards 0.12 eV/Å. Atoms tagged 0 stayed where the potentials put them, and those tagged 2 moved as one body. The undoped stacks' and crystalline oxides' values were calculated beforehand in the DFT code, with the same PAW files. A threshold shift is the vacuum step of a blank, which is the same stack with a layer of HfO₂, less this stack's.", "check_against_measurements": "This method missed its check: for six elements, differences between mean shifts were 0.32 V off, where 0.25 was allowed and predicting no change gives 0.44. That supports a large change's direction, and not its size. The other quantities are unchecked. No measured shift was compared for Zr.", "limits": "There is no silicon channel, gate metal or fixed charge, and the layer was put at the interface by hand. The potentials have no explicit long-range electrostatics. PET-MAD's energies favour large dipoles more than r²SCAN's do, so it probably exaggerates differences between layers. The slab's free faces can set its gap. The melt's height is fixed by an assumed volume for each oxide, which the added thickness mostly repeats.", "note": "This is one small glass. Its step scatters from glass to glass by 0.6 to 1.2 V, depending on the layer, so only the mean of many is a prediction. A state's shares are as the DFT code divides it among the atoms, and another division would give other shares.", "zero_of_the_shifts": "The blank only adds HfO₂ to HfO₂, which should shift nothing, yet its vacuum step lies 0.26 ± 0.05 V from that of the stack with no layer, for an unknown cause. So the zero of these shifts is unsure by about that much, and those from the blank were mostly more negative than the measured ones. This layer's mean shift is negative from the blank and positive from the stack with no layer, so the calculation doesn't show which way it moves a threshold.", "threshold_shift_of_all_cells_V": {"mean": -0.075, "standard_error": 0.065, "cells": 125, "mean_from_the_stack_with_no_layer": 0.199}, "r2SCAN": {"vacuum_step_hafnia_less_silica_eV": -1.008, "slab_gap_eV": 2.709, "highest_filled_state_shares": {"O": 0.95, "Si": 0.05, "Hf": 0.0, "Zr": 0.0}, "lowest_empty_state_shares": {"O": 0.53, "Si": 0.42, "Hf": 0.0, "Zr": 0.05}, "threshold_shift_V": -0.6, "largest_force_left_eV_per_angstrom": 0.099, "dopants": {"Zr": {"effective_coordination_number": 4.96, "oxygen_bond_angstrom": 2.058, "share_of_its_oxygens_on_Si": 0.36, "share_of_its_oxygens_on_Hf": 0.5}}, "Si_O_Si_bridges": 41, "oxygens_on_one_Si": 13, "O_O_bonds": 0}, "structure_from_the_learned_potentials": {"cell_angstrom": [10.5, 10.5, 29.0], "elements": "O O O Si O Si O Si O O O Si Si O Si O Si O O Si O O O Si Si O O O Si Si O Si O Si O Si O Si O Si O O Si O Si O O O O Si O O O O O O O O O O Si O Si O Si O O O O O Si O Hf Hf O Hf O O O O O O Hf O Hf Hf O Hf O Hf O O O O O Hf Hf Hf O O Hf O Hf O O O O Hf Hf O O O Hf O O O Hf O O Hf O O O Hf O O O O O O Hf O Hf O O O Hf O O Hf O O Hf O Zr O Zr Zr O O Zr O Zr Zr Zr O O O O O Zr O O O O O O O", "tags": "111010011010001111101001000000111001010101100100101101010011110010001110222112122122121111221112111212121121212122121122212221212111212212121221111111111111111111111111", "positions_angstrom": [[2.431, 5.968, 9.988], [3.031, 0.726, 12.088], [5.338, 6.727, 12.436], [3.048, 6.274, 8.473], [5.49, 5.551, 9.753], [3.704, 4.766, 6.008], [3.866, 1.414, 7.519], [3.559, 10.214, 10.923], [10.252, 5.494, 14.706], [5.513, 8.206, 5.393], [8.376, 5.306, 12.177], [8.765, 9.824, 6.326], [5.03, 0.634, 8.335], [2.208, 0.648, 5.57], [9.787, 9.503, 11.319], [6.632, 8.888, 12.82], [5.608, 6.949, 9.074], [9.159, 0.259, 12.046], [8.504, 1.425, 9.827], [8.962, 6.721, 6.517], [0.384, 3.218, 15.756], [8.94, 5.704, 7.797], [10.147, 10.12, 5.482], [2.251, 4.977, 11.227], [7.987, 1.631, 8.313], [7.657, 6.452, 5.547], [0.04, 3.918, 8.954], [5.44, 9.821, 7.444], [5.764, 9.775, 5.837], [8.961, 4.293, 8.594], [4.244, 8.965, 11.652], [5.666, 8.156, 11.733], [1.056, 1.453, 9.116], [3.611, 1.467, 5.918], [2.461, 5.691, 5.405], [5.026, 5.167, 12.624], [8.666, 0.412, 7.516], [8.98, 1.737, 11.31], [1.766, 6.825, 7.652], [1.091, 10.339, 9.091], [6.324, 6.992, 7.591], [8.051, 4.224, 9.922], [3.348, 1.283, 13.584], [6.371, 1.542, 8.386], [6.106, 6.777, 5.985], [8.241, 7.0, 14.401], [8.414, 3.063, 7.664], [5.112, 5.533, 5.582], [4.573, 0.381, 9.858], [1.471, 6.856, 6.043], [6.256, 8.04, 10.212], [2.24, 9.776, 10.069], [4.819, 0.511, 5.242], [10.437, 0.626, 15.895], [8.879, 8.308, 6.922], [5.996, 4.144, 11.854], [3.632, 4.993, 7.629], [3.628, 3.132, 5.596], [1.003, 5.305, 12.303], [10.234, 9.691, 9.826], [9.974, 9.573, 16.299], [3.452, 4.856, 12.321], [1.202, 9.896, 5.988], [1.726, 8.403, 5.508], [7.534, 4.149, 11.447], [1.096, 9.805, 7.592], [4.09, 7.516, 8.672], [7.354, 10.024, 5.509], [7.978, 2.685, 12.103], [2.097, 3.495, 10.563], [0.788, 2.838, 9.916], [10.402, 6.494, 5.775], [4.244, 9.426, 23.324], [9.501, 9.422, 23.337], [5.391, 0.674, 23.758], [3.041, 9.344, 19.513], [4.41, 7.759, 19.886], [0.464, 2.422, 21.94], [3.9, 7.731, 15.354], [5.716, 5.925, 21.939], [5.387, 4.176, 23.754], [1.779, 7.744, 20.058], [4.24, 5.923, 23.324], [8.247, 2.422, 21.754], [6.1, 0.694, 17.659], [1.582, 0.674, 22.222], [4.967, 2.06, 18.878], [0.628, 7.582, 18.039], [4.744, 1.608, 16.372], [8.54, 5.903, 19.672], [0.467, 9.423, 21.941], [8.242, 5.925, 21.753], [2.303, 0.677, 20.06], [7.126, 4.14, 20.139], [1.774, 4.081, 20.076], [1.577, 7.672, 22.218], [5.841, 4.0, 18.572], [3.138, 2.479, 19.604], [4.834, 1.865, 13.644], [2.951, 0.678, 23.697], [3.642, 9.452, 16.3], [0.144, 7.668, 23.752], [3.228, 6.091, 19.586], [5.386, 7.674, 23.755], [9.804, 5.828, 17.589], [7.138, 0.672, 19.986], [8.205, 0.674, 23.715], [5.941, 7.782, 18.465], [4.241, 2.423, 23.326], [7.238, 9.389, 18.09], [2.99, 5.92, 21.735], [9.656, 7.595, 19.572], [1.578, 4.172, 22.219], [2.996, 9.434, 21.737], [4.616, 6.168, 17.965], [5.722, 9.426, 21.945], [8.599, 2.267, 19.716], [2.678, 5.114, 15.445], [2.947, 4.175, 23.693], [9.499, 2.419, 23.336], [0.462, 5.92, 21.936], [5.634, 9.743, 15.933], [8.201, 7.674, 23.71], [6.832, 4.174, 22.236], [0.144, 4.17, 23.754], [2.172, 2.876, 17.822], [2.994, 2.421, 21.736], [5.425, 4.134, 16.609], [2.948, 7.676, 23.687], [9.683, 0.654, 19.997], [8.616, 9.539, 19.629], [7.296, 1.371, 15.737], [9.496, 5.92, 23.335], [2.532, 8.332, 17.781], [8.201, 4.173, 23.71], [8.251, 9.431, 21.754], [0.626, 4.167, 18.373], [0.148, 0.671, 23.757], [1.774, 5.849, 18.171], [6.836, 0.675, 22.239], [8.577, 9.427, 15.504], [5.721, 2.424, 21.946], [6.831, 7.675, 22.236], [9.668, 4.235, 19.802], [1.817, 1.602, 16.178], [0.388, 8.254, 16.06], [5.832, 2.725, 15.171], [8.984, 2.335, 16.309], [9.915, 2.486, 18.043], [7.992, 3.987, 15.607], [1.398, 4.35, 14.312], [5.257, 4.821, 14.212], [8.296, 5.857, 16.14], [9.64, 6.404, 13.09], [4.478, 5.919, 15.879], [10.423, 2.438, 11.249], [2.383, 0.23, 17.377], [7.383, 2.444, 17.988], [7.248, 5.774, 18.115], [6.478, 7.092, 16.185], [6.911, 8.663, 14.832], [4.267, 4.324, 19.764], [10.032, 8.204, 12.103], [9.939, 9.468, 17.934], [4.699, 9.66, 18.256], [2.278, 2.448, 14.089], [2.936, 0.199, 14.772], [7.113, 7.61, 20.074]]}, "structure_after_r2SCAN": {"cell_angstrom": [10.5, 10.5, 29.0], "elements": "O O O Si O Si O Si O O O Si Si O Si O Si O O Si O O O Si Si O O O Si Si O Si O Si O Si O Si O Si O O Si O Si O O O O Si O O O O O O O O O O Si O Si O Si O O O O O Si O Hf Hf O Hf O O O O O O Hf O Hf Hf O Hf O Hf O O O O O Hf Hf Hf O O Hf O Hf O O O O Hf Hf O O O Hf O O O Hf O O Hf O O O Hf O O O O O O Hf O Hf O O O Hf O O Hf O O Hf O Zr O Zr Zr O O Zr O Zr Zr Zr O O O O O Zr O O O O O O O", "tags": "111010011010001111101001000000111001010101100100101101010011110010001110222112122122121111221112111212121121212122121122212221212111212212121221111111111111111111111111", "positions_angstrom": [[2.403, 6.0, 9.952], [3.048, 0.773, 11.978], [5.49, 6.792, 12.368], [3.048, 6.274, 8.473], [5.402, 5.615, 9.824], [3.704, 4.766, 6.008], [3.866, 1.414, 7.519], [3.582, 10.202, 10.884], [10.489, 5.636, 14.584], [5.513, 8.206, 5.393], [8.467, 5.336, 12.123], [8.765, 9.824, 6.326], [5.03, 0.634, 8.335], [2.208, 0.648, 5.57], [9.861, 9.563, 11.317], [6.781, 8.98, 12.639], [5.598, 6.966, 9.073], [9.225, 0.296, 12.071], [8.502, 1.447, 9.837], [8.962, 6.721, 6.517], [0.665, 3.362, 15.647], [8.94, 5.704, 7.797], [10.147, 10.12, 5.482], [2.334, 4.959, 11.143], [7.987, 1.631, 8.313], [7.657, 6.452, 5.547], [0.04, 3.918, 8.954], [5.44, 9.821, 7.444], [5.764, 9.775, 5.837], [8.961, 4.293, 8.594], [4.294, 8.979, 11.632], [5.749, 8.222, 11.645], [1.144, 1.479, 9.038], [3.611, 1.467, 5.918], [2.461, 5.691, 5.405], [5.144, 5.227, 12.429], [8.666, 0.412, 7.516], [9.051, 1.749, 11.298], [1.766, 6.825, 7.652], [1.135, 10.366, 9.073], [6.324, 6.992, 7.591], [8.059, 4.238, 9.902], [3.504, 1.372, 13.414], [6.371, 1.542, 8.386], [6.106, 6.777, 5.985], [8.445, 7.072, 14.21], [8.414, 3.063, 7.664], [5.112, 5.533, 5.582], [4.609, 0.373, 9.848], [1.471, 6.856, 6.043], [6.29, 8.092, 10.113], [2.276, 9.755, 10.025], [4.819, 0.511, 5.242], [10.71, 0.722, 15.646], [8.879, 8.308, 6.922], [6.086, 4.122, 11.747], [3.632, 4.993, 7.629], [3.628, 3.132, 5.596], [1.092, 5.259, 12.201], [10.265, 9.811, 9.826], [10.268, 9.657, 16.013], [3.553, 4.915, 12.213], [1.202, 9.896, 5.988], [1.726, 8.403, 5.508], [7.635, 4.16, 11.441], [1.096, 9.805, 7.592], [4.09, 7.516, 8.672], [7.354, 10.024, 5.509], [8.108, 2.726, 12.127], [2.19, 3.49, 10.464], [0.854, 2.841, 9.861], [10.402, 6.494, 5.775], [4.63, 9.524, 23.059], [9.887, 9.519, 23.071], [5.777, 0.771, 23.493], [3.354, 9.45, 19.24], [4.734, 7.864, 19.63], [0.851, 2.519, 21.674], [4.266, 7.842, 15.083], [6.102, 6.023, 21.674], [5.773, 4.274, 23.488], [2.117, 7.848, 19.787], [4.626, 6.02, 23.058], [8.633, 2.519, 21.488], [6.396, 0.788, 17.401], [1.968, 0.771, 21.956], [5.31, 2.157, 18.622], [0.95, 7.671, 17.76], [4.963, 1.689, 16.128], [8.893, 5.995, 19.408], [0.854, 9.521, 21.676], [8.628, 6.023, 21.487], [2.652, 0.788, 19.819], [7.491, 4.226, 19.882], [2.127, 4.178, 19.805], [1.963, 7.77, 21.952], [6.191, 4.085, 18.332], [3.487, 2.586, 19.354], [4.998, 1.927, 13.401], [3.337, 0.776, 23.432], [3.938, 9.536, 16.054], [0.53, 7.765, 23.486], [3.552, 6.186, 19.323], [5.772, 7.771, 23.49], [10.11, 5.934, 17.356], [7.494, 0.772, 19.738], [8.591, 0.771, 23.45], [6.25, 7.894, 18.218], [4.627, 2.52, 23.061], [7.543, 9.503, 17.834], [3.376, 6.017, 21.47], [10.004, 7.694, 19.314], [1.964, 4.269, 21.954], [3.382, 9.532, 21.471], [4.931, 6.262, 17.732], [6.108, 9.524, 21.679], [8.961, 2.345, 19.462], [2.929, 5.266, 15.312], [3.333, 4.272, 23.427], [9.885, 2.517, 23.071], [0.848, 6.018, 21.671], [5.925, 9.868, 15.705], [8.588, 7.772, 23.444], [7.218, 4.272, 21.97], [0.53, 4.268, 23.489], [2.511, 2.964, 17.581], [3.38, 2.519, 21.47], [5.744, 4.217, 16.377], [3.334, 7.773, 23.422], [10.034, 0.725, 19.719], [8.952, 9.624, 19.36], [7.52, 1.484, 15.498], [9.882, 6.017, 23.07], [2.873, 8.385, 17.508], [8.587, 4.27, 23.444], [8.637, 9.529, 21.488], [0.952, 4.253, 18.092], [0.534, 0.768, 23.491], [2.079, 5.941, 17.93], [7.222, 0.772, 21.974], [8.869, 9.519, 15.225], [6.107, 2.521, 21.68], [7.217, 7.772, 21.971], [10.021, 4.325, 19.533], [2.081, 1.664, 16.029], [0.728, 8.371, 15.777], [6.034, 2.796, 14.917], [9.237, 2.412, 16.093], [10.252, 2.539, 17.799], [8.306, 4.072, 15.368], [1.632, 4.463, 14.218], [5.418, 4.871, 14.019], [8.573, 5.932, 15.937], [9.828, 6.428, 12.924], [4.756, 6.015, 15.671], [10.512, 2.406, 11.193], [2.668, 0.279, 17.203], [7.731, 2.523, 17.738], [7.572, 5.822, 17.872], [6.76, 7.212, 16.019], [7.166, 8.748, 14.635], [4.618, 4.424, 19.505], [10.187, 8.25, 12.034], [10.217, 9.534, 17.644], [5.008, 9.763, 18.005], [2.48, 2.548, 13.959], [3.145, 0.273, 14.593], [7.462, 7.699, 19.798]]}, "run_times": ["melt and quench of 2 cells with the learned potential PET-MAD, 64 runs (168 atoms): 2,068 to 5,684 s each on 4 vCPUs (AMD EPYC, Intel Xeon).", "r²SCAN relaxation, 127 runs (168 atoms): 86 to 1,013 s each on 16 vCPUs (AMD EPYC, Intel Xeon).", "HSE06 single point, 4 runs (168 atoms): 453 to 601 s each on 16 vCPUs (AMD EPYC)."]}